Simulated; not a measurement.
{"formula": "CaGeSiO5", "space_group": "C2/c", "property": "point defect", "of": {"defect": "Ge vacancy"}, "method": {"name": "r²SCAN supercell at one k-point, searched from several starting structures in PBEsol, corrected for its size, and set against HSE06's band edges", "program": "VASP 6.6.1, with our DFT code for the band edges and the permittivity, and pydefect 0.10.1 for the correction"}, "notes": ["Charges from +4 to −4 were calculated, in a supercell of 80 atoms whose images lie 9.6 Å apart. There, at one mean-value k-point, away from Γ, VASP relaxed 72 defect structures with PBEsol, and then, with r²SCAN, the best at each charge that the defect held. A relaxation stops, often at its first step in the second functional, once it is predicted to gain under 4 meV more in the first or 8 meV in the second, and that gain is counted. One that runs out of steps may have up to 50 meV left. The size correction (after Kumagai and Oba) uses a static permittivity of 9.5 to 11.9 by axis.", "At a charge of −2 or above, the vacancy's holes can bond the anions around it in many ways. So further starting structures brought those anions together, or moved one towards the empty site. The most promising new structures, if any, were also relaxed in r²SCAN, and count where it finds them clearly lower. A still lower one isn't ruled out.", "Each charge's spin was chosen at a k-point that splits degenerate levels, and in PBEsol unless another came close there, so a higher one may be the true one. Only the nearest neighbours are listed, so longer bonds may be left out.", "The remaining notes are on the crystal's structure and ground state.", "The gap in r²SCAN is typically 20 to 30% too narrow, by our tests."], "caution": "Some of these results are doubtful; see the notes after them.", "structure": {"cell": {"a": 6.483, "b": 8.606, "c": 6.767, "beta": 113.52}, "sites": [["Ca", "4e", 0, 0.3326, 0.25], ["Ge", "4a", 0, 0, 0], ["Si", "4e", 0, 0.6843, 0.25], ["O", "4e", 0, 0.0714, 0.25], ["O", "8f", 0.1014, 0.2063, 0.6121], ["O", "8f", 0.1887, 0.433, 0.9148]], "relaxed_in": "r²SCAN", "starting_structure": "a calculated one from the Open Quantum Materials Database"}, "values": {"stable_charges": null, "transition_levels": null, "formation_energy_with_fermi_level_at_valence_band_top_eV": null, "formation_energy_with_fermi_level_in_mid_gap_eV": null}, "ground_state": {"method": "r²SCAN", "program": "our DFT code", "energy_above_hull_meV_per_atom": 0, "magnetic_order": "none"}, "notes_on_the_results": {"notes": ["The band edges are HSE06's, by our DFT code, 5.7 eV apart. Aligned by the mean electrostatic potential, HSE06's valence-band top lies 0.87 eV below r²SCAN's, and its conduction-band bottom 0.32 eV above r²SCAN's, whose gap is 4.53 eV with the supercell's settings. Unless it is said below, a deep level stays put while those edges move, so its depth changes by that edge's shift.", "The defect's levels aren't settled, since at a charge of −3 a run didn't finish or didn't settle.", "The study goes on without counting those runs of the defect, so none of the numbers below is settled. As the Fermi level rises through the gap, the defect's charge goes from +4 to +3, then +1, then 0, then −2, then −3, then −4. (+4/+3) lies 0.35 eV above the valence-band top and 5.37 eV below the conduction-band bottom. (+3/+1) lies 0.60 eV above the valence-band top and 5.12 eV below the conduction-band bottom. It takes more than one electron at once (negative U), and there the charge +2 lies 0.17 eV higher. (+1/0) lies 1.59 eV above the valence-band top and 4.13 eV below the conduction-band bottom. (0/−2) lies 2.24 eV above the valence-band top and 3.48 eV below the conduction-band bottom. It takes more than one electron at once (negative U), and there the charge −1 lies 0.14 eV higher. (−2/−3) isn't settled: it comes out 2.50 eV above the valence-band top and 3.22 eV below the conduction-band bottom, but would move towards the trapped hole's level by as much as that one is too deep. The crossing (−2/−4) doesn't depend on that, and lies 3.16 eV above the valence-band top. (−3/−4) lies 3.81 eV above the valence-band top and 1.91 eV below the conduction-band bottom: its hole traps itself on a single O (one with 1 Ca and 1 Ge neighbours). That comes from the closed shell's own orbital, counted from the band edge, which avoids the self-interaction that spreads such a carrier. This level moves with that edge, so HSE06's shift is no part of its depth.", "At a charge of −4, its 6 nearest O (at first 1.80 to 1.95 Å away) move by up to 0.5 Å outwards. At a charge of −2, with two unpaired electrons and 84% of the atoms' spin on two O, its 6 nearest O (at first 1.80 to 1.95 Å away) move by up to 0.4 Å outwards and 0.1 Å inwards. At a charge of 0, one O atom nearby moves 2.5 Å, into the empty site, and then has 1 O at 1.33 Å. At a charge of +1, with one unpaired electron and 85% of the atoms' spin on three O, one O atom nearby moves 2.2 Å, into the empty site, and then has 1 O at 1.31 Å. At a charge of +3, with one unpaired electron and 63% of the atoms' spin on one O, one O atom nearby moves 1.4 Å, and then has 2 O at 1.41 to 1.53 Å, while one other O atom moves 1.1 Å, and 5 atoms have between them formed 3 O–O bonds of 1.38 to 1.53 Å. At a charge of −3 the defect has the trapped hole. 83% of its orbital is on one O. The O's bond to Ge, of 1.70 Å, lengthens by 0.10 Å, and its bond to Ca, of 2.14 Å, lengthens by 0.11 Å.", "Formation energy, not settled: 5.83 eV with the Fermi level in mid-gap (4.28 eV at the valence-band top and −4.67 eV at the conduction-band bottom), under the conditions of growth that favour the defect most, with a chemical potential, counted from the element at 0 K, of −3.35 eV for Ge, in equilibrium with O₂ gas at 1000 K and 1 bar and solid CaSiO₃ from the Materials Project. Under the conditions that favour it least, it costs 3.35 eV more. Where the energy is below zero, the defect would form until it had moved the Fermi level.", "At a charge of 0 the defect can capture an electron from the conduction-band bottom, which frees 3.33 eV. Its luminescence isn't settled, since its levels aren't, so these numbers are only for information. The atoms then rearrange, by 10.9 amu^½ Å in mass-weighted distance, and give 1.97 eV to phonons, so the emission peaks at 1.37 eV. Of that relaxation, 0.44 eV is the correction for the cell's size, mostly for the ions' polarisation beyond it. The motion and its forces are only those within the cell. An atom moves by 1.5 Å or more, so that distance is too long if a like site lies nearer. By the forces that set off that motion, the phonons' mean energy is 64 meV, and so the Huang–Rhys factor is 31. That makes the band 0.84 eV wide at half its height in the cold, and 0.91 eV at 300 K. The two states' parabolas cross 0.24 eV up, which is the classical barrier to capture without light. Any error in HSE06's gap passes into these energies. This capture is at the level (0/−1), 2.39 eV above the valence-band top and 3.33 eV below the conduction-band bottom. That isn't among the levels above, since the state at a charge of −1 misses being stable by 0.14 eV where it comes nearest. In that state, with one unpaired electron and 83% of the atoms' spin on one O, its 6 nearest O (at first 1.80 to 1.95 Å away) move by up to 0.4 Å outwards and 0.2 Å inwards, and two O have formed a bond of 1.48 Å."], "on_the_method": {"known_error": "This sort of defect wasn't checked systematically, but donors' levels deeper than 0.1 eV were 0.4 eV from measured ones on average, and anion vacancies' 0.6 eV; formation energies were 0.5 eV off for Schottky and Frenkel pairs, nearly all in halides, and a like calculation of neutral oxygen vacancies was 0.8 eV off."}}, "run_times": {"this_property": ["Our DFT code, r²SCAN single point (16 atoms, 63 k-points): 8 s on 4 vCPUs (AMD EPYC).", "Our DFT code, HSE06 single point with band energies (16 atoms, 30 k-points, bands at 1 k-point): 46 s on 16 vCPUs (AMD EPYC).", "Our DFT code, r²SCAN single point with band energies (16 atoms, 135 k-points, bands at 4 k-points): 15 s on 4 vCPUs (AMD EPYC).", "Our DFT code, r²SCAN DFPT Γ-point phonons, permittivity and Born charges with their ground state (16 atoms, 63 k-points, further k-points of its own for the field's response): 18 s on 16 vCPUs (AMD EPYC).", "pydefect, finite-size charge corrections, 75 runs: 2 to 4 s each on 4 vCPUs (AMD EPYC), summing to 2.9 min.", "Its runs, timed or not, include those on the perfect crystal, and any on an element, but not those behind its hull of competing phases."]}}